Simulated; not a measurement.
{"formula": "MgS", "space_group": "Fm-3m", "property": "the optical frequencies, with the atoms that move in each", "method": {"name": "lattice dynamics at Γ, starting from the crystal as relaxed in vdW-DF3-opt2", "program": "VASP 6.6.1", "run_in": "vdW-DF3-opt2", "as_run": ["VASP calculated the vibrations at Γ from displacements in vdW-DF3-opt2, for the relaxed crystal."], "in_general": "The harmonic frequencies at the zone centre of the primitive cell are calculated in the ground state's own method and magnetic order, for a metal or an insulator. They leave out the longitudinal shift, anharmonicity and the rest of the zone, so they can't show that a crystal is stable. Against 15 or more crystals' measurements, r²SCAN's and HSE06's highest frequency was typically 2 or 3% off, more if soft. Our DFT code gives the force constants, or VASP the forces on displaced atoms, from which our own scripts take them. The scripts impose the crystal's symmetry and the acoustic sum rule, and find the modes."}, "notes": ["VASP calculated the vibrations at Γ from displacements in vdW-DF3-opt2, for the relaxed crystal."], "values": {"lowest_optical_vibration_at_Γ_in_cm⁻¹": 237, "highest_vibration_at_Γ_without_the_longitudinal_shift_in_cm⁻¹": 237}, "structure": {"cell": {"a": 5.198}, "sites": [["Mg", "4a", 0, 0, 0], ["S", "4b", 0.5, 0.5, 0.5]], "relaxed_in": "vdW-DF3-opt2", "starting_structure": "a measured one from the Crystallography Open Database"}, "notes_on_the_results": {"notes": ["Optical vibrations at Γ in cm⁻¹: 237 (×3). Its kinetic energy is 57% Mg and 43% S. In a polar crystal these are the transverse frequencies.", "Each element's frequency in cm⁻¹, if one of its atoms moved in every primitive cell, all in step, with the other atoms held, as a root mean square over sites and directions: Mg 179 and S 156. That leaves out the forces between an atom and its own copies, the nearest 3.7 Å away, so an atom that moved alone could be far faster. The root mean square of all the frequencies at Γ, with the three acoustic ones as zero, is 168 cm⁻¹."]}, "run_times": {"this_calculation": ["VASP, vdW-DF3-opt2 forces in one displaced cell for Γ phonons, 2 runs (2 atoms, 6×6×6 k-mesh): 18 to 24 s each on 16 vCPUs (AMD EPYC)."]}}